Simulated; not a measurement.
{"material": "TiAl₃ on 6H-SiC(000-1)", "family": "contacts to silicon carbide", "design": {"semiconductor": "6H-SiC", "face": "(000-1)", "contact": "TiAl3"}, "name": "TiAl₃ on 6H-SiC(000-1)", "semiconductor": "6H-SiC", "semiconductor_face": "(000-1)", "contact": "TiAl3", "contact_structure": "D0₂₂", "contact_space_group": "I4/mmm", "spin": "none, so any magnetic order is left out", "terminating_element": null, "segregated_element": null, "method": "Periodic cells of alternating semiconductor and contact, each with two interfaces and its own orientation of the contact, which takes the strain. The learned potential PET-MAD chose each cell's endings and arrangement. Our DFT code then relaxed all but the semiconductor's middle in r²SCAN (PAW, 480 eV). A barrier joins r²SCAN's Fermi level to the bulk's HSE06 band edges through the electrostatic potential in that middle, with spin–orbit coupling in the valence edge. It is the named face's, and the interface energy is the mean of that face's and the opposite one's. The interface energy is against the bulk semiconductor and the strained contact, whose strain energy is the learned potential's, at the chemical potentials given, which are in the middle of any range that is left free, and against the pure element for any added atoms. That with no reservoir has each cell at the potentials that favour it least, of those that the two crystals allow. A relaxation has settled once its forces are under 0.12 eV/Å and the next step promises under 0.03 eV, or once they are under 0.35 eV/Å and two steps have gained under 0.03 eV.", "check_against_measurements": {"summary": "This method failed its comparison with measurements on such contacts. Against 8 published barriers of cleanly laid or reacted contacts on bare 6H-SiC, it was 0.39 eV off (root mean square), and 0.18 eV too high on average. Seven more, on oxygen-covered 3C-SiC, were 0.71 eV too low. Over all 15, the difference between two contacts was 0.51 eV off, which is worse than the 0.41 eV of predicting none, and had the right sign in only 12 of 23 pairs that differ by 0.2 eV or more. Most compounds, and interface energies, are unchecked. The calculated gaps are 0.11 to 0.14 eV under the measured ones in Hara's thesis (Kyoto University). So these values are this method's, and aren't known to be a real contact's.", "properties": {}}, "notes": ["on this polar face the barrier is rough, as the potential's slope in the semiconductor's middle is followed in a straight line to the face", "every interface is clean and at 0 K; the search lets the outer 3 to 4 Å of each crystal mix, which for a reactive metal can take up most or all of the contact, as that may be only 11 Å thick", "the search is short and can miss the lowest arrangement, and the barriers have no image lowering or band bending", "the k-mesh is shifted to leave out the zone's centre, so states at a band's very edge aren't sampled; a negative barrier means that the Fermi level lies in the band, and its size is rough", "VASP supplied the band edges' small steps from the k-mesh to the true extrema, and the spin–orbit shift", "the search could add or remove outer atoms, so the element that meets the contact needn't be the one that usually ends this face"], "electron_barrier_eV": 2.12, "hole_barrier_eV": 0.79, "hse06_band_gap_eV": 2.91, "interface_energy_J_per_m2": 1.61, "interface_energy_with_no_reservoir_J_per_m2": 1.84, "values_are": "means over the cells", "cells_without_a_result": 0, "barrier_standard_error_eV": 0.19, "barrier_standard_error_is": "from the 0.27 eV by which such a contact's cells usually scatter", "chemical_potentials_against_the_elements_eV": {"Si": -0.36, "C": -0.36, "Ti": -0.87, "Al": -0.29}, "cells": [{"contact_face": "(001)", "contact_strains_percent": [2.4, -1.5], "area_angstrom2": 73.8, "formula": "C81Al54Si81Ti15", "electron_barrier_eV": 2.11, "hole_barrier_eV": 0.8, "interface_energy_J_per_m2": 1.57, "rough_electron_barrier_at_the_opposite_face_eV": 1.37, "k_mesh": [6, 2, 1], "largest_force_eV_per_angstrom": 0.099, "relaxation_settled": true, "thickest_mixed_layer_angstrom": 0.0, "contact_atoms": 69, "contact_atoms_over_3.6_angstrom_from_the_semiconductors": 50, "structure_from_the_learned_potential": {"lattice_angstrom": [[4.615, 2.664, 0.0], [-9.23, 10.658, 0.0], [-4.476, 4.349, 37.905]], "species": ["Ti", "Ti", "Ti", "Ti", "Al", "Al", "Al", "Al", "Ti", "Al", "Al", "Al", "Al", "Al", "Al", "Al", "Al", "Al", "Al", "Al", "Si", "Si", "Si", "Si", "Si", "Si", "Si", "Si", "Si", "C", "C", "C", "C", "C", "C", "C", "C", "C", "Si", "Si", "Si", "Si", "Si", "Si", "Si", "Si", "Si", "C", "C", "C", "C", "C", "C", "C", "C", "C", "Si", "Si", "Si", "Si", "Si", "Si", "Si", "Si", "Si", "C", "C", "C", "C", "C", "C", "C", "C", "C", "Si", "Si", "Si", "Si", "Si", "Si", "Si", "Si", "Si", "C", "C", "C", "C", "C", "C", "C", "C", "C", "Si", "Si", "Si", "Si", "Si", "Si", "Si", "Si", "Si", "C", "C", "C", "C", "C", "C", "C", "C", "C", "Si", "Si", "Si", "Si", "Si", "Si", "Si", "Si", "Si", "C", "C", "C", "C", "C", "C", "C", "C", "C", "Si", "Si", "Si", "Si", "Si", "Si", "Si", "Si", "Si", "C", "C", "C", "C", "C", "C", "C", "C", "C", "Si", "Si", "Si", "Si", "Si", "Si", "Si", "Si", "Si", "C", "C", "C", "C", "C", "C", "C", "C", "C", "Si", "Si", "Si", "Si", "Si", "Si", "Si", "Si", "Si", "C", "C", "C", "C", "C", "C", "C", "C", "C", "Al", "Al", "Al", "Al", "Al", "Al", "Al", "Al", "Al", "Ti", "Ti", "Ti", "Al", "Al", "Al", "Al", "Al", "Ti", "Ti", "Al", "Al", "Al", "Al", "Al", "Al", "Al", "Al", "Al", "Al", "Ti", "Ti", "Ti", "Ti", "Ti", "Al", "Al", "Al", "Al", "Al", "Al", "Al", "Al", "Al", "Al", "Al", "Al", "Al", "Al", "Al"], "cartesian_positions_angstrom": [[3.541, 3.462, -14.915], [-2.929, 9.328, -14.914], [-3.85, 5.603, -14.899], [-0.151, 4.522, -14.9], [-5.238, 7.993, -14.935], [1.229, 2.131, -14.937], [-1.543, 6.927, -14.923], [-2.464, 3.195, -14.928], [-6.612, 10.396, -14.9], [-4.307, 11.727, -14.922], [-6.172, 12.288, -12.917], [-4.754, 9.832, -12.917], [1.658, 4.06, -12.903], [-3.354, 7.402, -12.9], [0.244, 6.484, -12.887], [-1.955, 4.966, -12.884], [-1.136, 8.874, -12.869], [-0.57, 2.575, -12.865], [-7.103, 8.555, -12.864], [-8.448, 10.889, -12.867], [-0.006, 1.785, -10.418], [-1.535, 9.762, -10.418], [-7.719, 9.756, -10.417], [-1.564, 4.456, -10.402], [-3.077, 7.12, -10.403], [-0.002, 7.078, -10.401], [1.548, 4.436, -10.402], [-4.62, 9.781, -10.403], [-6.148, 12.427, -10.403], [-0.007, 3.569, -9.776], [-4.606, 6.206, -9.776], [1.534, 0.891, -9.775], [-3.079, 8.896, -9.769], [3.086, 3.546, -9.77], [-6.155, 8.88, -9.775], [-1.548, 6.231, -9.749], [1.544, 6.205, -9.748], [-4.619, 11.546, -9.747], [-0.002, 3.558, -7.876], [-4.613, 6.216, -7.876], [1.537, 0.888, -7.876], [-3.073, 8.889, -7.873], [3.083, 3.554, -7.873], [-6.155, 8.882, -7.876], [1.54, 6.215, -7.865], [-1.54, 6.222, -7.865], [-4.613, 11.549, -7.864], [1.538, 2.668, -7.258], [-4.613, 7.995, -7.258], [-6.155, 10.658, -7.253], [-1.538, 8.0, -7.248], [-0.002, 5.332, -7.247], [-1.534, 2.664, -7.248], [-3.077, 5.329, -7.247], [-9.228, 10.66, -7.246], [-3.076, 10.661, -7.246], [-6.153, 10.658, -5.354], [-4.614, 7.994, -5.356], [-3.075, 10.659, -5.35], [-3.076, 5.33, -5.351], [-1.537, 7.996, -5.351], [-1.536, 2.664, -5.352], [0.001, 5.33, -5.351], [0.002, 0.001, -5.35], [1.539, 2.666, -5.356], [1.54, 0.889, -4.722], [-6.152, 8.882, -4.722], [-4.615, 11.546, -4.721], [-4.614, 6.219, -4.721], [-3.077, 8.882, -4.721], [1.54, 6.217, -4.721], [-1.538, 6.218, -4.721], [3.077, 3.552, -4.721], [0.002, 3.553, -4.721], [1.538, 0.888, -2.831], [-6.153, 8.882, -2.831], [-4.615, 11.546, -2.831], [-4.615, 6.217, -2.831], [-3.077, 8.882, -2.831], [1.538, 6.217, -2.831], [-1.538, 6.217, -2.831], [3.077, 3.553, -2.831], [0.0, 3.553, -2.831], [0.0, 1.776, -2.204], [-7.692, 9.77, -2.204], [-6.153, 12.434, -2.204], [-1.538, 9.77, -2.204], [-4.615, 9.77, -2.204], [0.0, 7.105, -2.204], [-3.077, 7.105, -2.204], [1.538, 4.441, -2.204], [-1.538, 4.441, -2.204], [0.0, 1.776, -0.317], [-7.692, 9.77, -0.317], [-6.153, 12.434, -0.317], [-1.538, 9.77, -0.317], [-4.615, 9.77, -0.317], [0.0, 7.105, -0.317], [-3.077, 7.105, -0.317], [1.538, 4.441, -0.317], [-1.538, 4.441, -0.317], [-6.153, 10.658, 0.307], [-4.615, 7.993, 0.307], [-3.077, 10.658, 0.307], [-3.077, 5.329, 0.307], [-1.538, 7.993, 0.307], [-1.538, 2.664, 0.307], [0.0, 5.329, 0.307], [0.0, 0.0, 0.307], [1.538, 2.664, 0.307], [-6.153, 10.658, 2.2], [-4.615, 7.993, 2.2], [-3.077, 10.658, 2.2], [-3.077, 5.329, 2.2], [-1.538, 7.993, 2.2], [-1.538, 2.664, 2.2], [0.0, 5.329, 2.2], [0.0, 0.0, 2.2], [1.538, 2.664, 2.2], [0.0, 1.776, 2.831], [-7.692, 9.77, 2.831], [-6.153, 12.434, 2.831], [-1.538, 9.77, 2.831], [-4.615, 9.77, 2.831], [0.0, 7.105, 2.831], [-3.077, 7.105, 2.831], [1.538, 4.441, 2.831], [-1.538, 4.441, 2.831], [-0.002, 1.775, 4.726], [-7.692, 9.769, 4.721], [-6.154, 12.434, 4.725], [-1.538, 9.768, 4.72], [-4.614, 9.768, 4.72], [0.001, 7.102, 4.726], [-3.075, 7.102, 4.722], [1.536, 4.438, 4.729], [-1.54, 4.437, 4.726], [1.536, 0.888, 5.346], [-6.153, 8.881, 5.34], [-4.615, 11.544, 5.343], [-4.615, 6.216, 5.344], [-3.075, 8.878, 5.34], [1.538, 6.213, 5.356], [-1.538, 6.213, 5.347], [3.076, 3.551, 5.356], [-0.004, 3.549, 5.354], [-6.155, 8.882, 7.234], [-3.073, 8.874, 7.235], [-4.613, 11.539, 7.238], [-4.616, 6.218, 7.24], [1.535, 0.887, 7.243], [-1.536, 6.211, 7.244], [-0.005, 3.546, 7.256], [-3.076, 3.548, 7.259], [3.076, 3.549, 7.259], [-3.072, 10.648, 7.844], [-6.157, 10.659, 7.848], [-4.618, 7.998, 7.85], [-1.534, 7.986, 7.853], [-3.081, 5.331, 7.861], [-9.227, 10.646, 7.862], [-0.001, 5.321, 7.868], [1.534, 2.662, 7.869], [-1.541, 2.658, 7.894], [-3.061, 10.637, 9.751], [-6.158, 10.662, 9.757], [-4.619, 8.015, 9.758], [-1.528, 7.985, 9.761], [-3.085, 5.352, 9.771], [-9.213, 10.631, 9.772], [-0.005, 5.321, 9.781], [1.534, 2.658, 9.78], [-1.539, 2.656, 9.824], [-6.169, 8.894, 10.351], [-3.06, 8.864, 10.354], [-4.604, 11.505, 10.356], [-4.626, 6.249, 10.362], [-1.538, 6.211, 10.371], [1.537, 0.886, 10.37], [1.517, 6.231, 10.378], [3.094, 3.521, 10.384], [0.002, 3.549, 10.408], [-3.158, 3.898, 12.326], [3.165, 3.13, 12.329], [-4.392, 11.166, 12.329], [-4.887, 6.56, 12.332], [-6.32, 9.154, 12.347], [-2.954, 8.572, 12.35], [1.387, 0.998, 12.387], [-1.428, 6.09, 12.391], [0.002, 3.553, 12.43], [-4.635, 8.874, 14.382], [-8.328, 9.971, 14.405], [-0.941, 7.775, 14.416], [-2.328, 10.202, 14.426], [-3.243, 6.457, 14.448], [-6.03, 11.289, 14.445], [-0.573, 1.675, 14.498], [0.545, 5.427, 14.504], [-1.756, 4.146, 14.476], [1.734, 2.956, 14.48], [-1.366, 5.968, 16.58], [2.296, 4.883, 16.599], [-4.153, 10.751, 16.543], [-5.114, 7.001, 16.544], [1.333, 1.127, 16.578], [-3.672, 4.638, 16.573], [-0.012, 3.55, 16.607], [-6.463, 9.419, 16.547], [-2.804, 8.332, 16.549], [3.641, 2.457, 16.571], [-2.324, 10.212, 18.693], [-3.246, 6.487, 18.703], [-0.488, 1.674, 18.72], [-6.016, 11.268, 18.704], [0.461, 5.427, 18.72], [-0.939, 7.818, 18.696], [-1.85, 4.094, 18.713], [-8.327, 9.937, 18.698], [-4.632, 8.878, 18.688], [1.819, 3.005, 18.711], [-2.789, 8.34, 20.829], [-3.703, 4.624, 20.836], [3.668, 2.47, 20.837], [-6.469, 9.421, 20.835], [-0.012, 3.555, 20.841], [-5.102, 7.016, 20.831], [-1.391, 5.953, 20.836], [1.356, 1.146, 20.837], [-4.155, 10.742, 20.837], [2.296, 4.884, 20.84]]}, "structure_relaxed_in_r2scan": {"lattice_angstrom": [[4.615, 2.664, 0.0], [-9.23, 10.658, 0.0], [-4.485, 4.346, 37.88]], "species": ["Ti", "Ti", "Ti", "Ti", "Al", "Al", "Al", "Al", "Ti", "Al", "Al", "Al", "Al", "Al", "Al", "Al", "Al", "Al", "Al", "Al", "Si", "Si", "Si", "Si", "Si", "Si", "Si", "Si", "Si", "C", "C", "C", "C", "C", "C", "C", "C", "C", "Si", "Si", "Si", "Si", "Si", "Si", "Si", "Si", "Si", "C", "C", "C", "C", "C", "C", "C", "C", "C", "Si", "Si", "Si", "Si", "Si", "Si", "Si", "Si", "Si", "C", "C", "C", "C", "C", "C", "C", "C", "C", "Si", "Si", "Si", "Si", "Si", "Si", "Si", "Si", "Si", "C", "C", "C", "C", "C", "C", "C", "C", "C", "Si", "Si", "Si", "Si", "Si", "Si", "Si", "Si", "Si", "C", "C", "C", "C", "C", "C", "C", "C", "C", "Si", "Si", "Si", "Si", "Si", "Si", "Si", "Si", "Si", "C", "C", "C", "C", "C", "C", "C", "C", "C", "Si", "Si", "Si", "Si", "Si", "Si", "Si", "Si", "Si", "C", "C", "C", "C", "C", "C", "C", "C", "C", "Si", "Si", "Si", "Si", "Si", "Si", "Si", "Si", "Si", "C", "C", "C", "C", "C", "C", "C", "C", "C", "Si", "Si", "Si", "Si", "Si", "Si", "Si", "Si", "Si", "C", "C", "C", "C", "C", "C", "C", "C", "C", "Al", "Al", "Al", "Al", "Al", "Al", "Al", "Al", "Al", "Ti", "Ti", "Ti", "Al", "Al", "Al", "Al", "Al", "Ti", "Ti", "Al", "Al", "Al", "Al", "Al", "Al", "Al", "Al", "Al", "Al", "Ti", "Ti", "Ti", "Ti", "Ti", "Al", "Al", "Al", "Al", "Al", "Al", "Al", "Al", "Al", "Al", "Al", "Al", "Al", "Al", "Al"], "cartesian_positions_angstrom": [[3.525, 3.455, -14.943], [-2.939, 9.322, -14.942], [-3.843, 5.618, -14.911], [-0.132, 4.522, -14.911], [-5.24, 7.993, -14.971], [1.225, 2.124, -14.974], [-1.526, 6.929, -14.943], [-2.454, 3.21, -14.946], [-6.574, 10.413, -14.932], [-4.278, 11.741, -14.965], [-6.155, 12.313, -12.92], [-4.722, 9.831, -12.919], [1.636, 4.101, -12.899], [-3.323, 7.361, -12.898], [0.246, 6.568, -12.865], [-1.88, 4.926, -12.867], [-1.181, 8.938, -12.892], [-0.539, 2.502, -12.893], [-7.102, 8.599, -12.91], [-8.41, 10.866, -12.916], [-0.02, 1.801, -10.401], [-1.529, 9.744, -10.399], [-7.729, 9.75, -10.409], [-1.581, 4.47, -10.391], [-3.073, 7.124, -10.388], [0.003, 7.056, -10.391], [1.555, 4.438, -10.389], [-4.619, 9.783, -10.409], [-6.145, 12.426, -10.41], [-0.015, 3.577, -9.776], [-4.604, 6.194, -9.776], [1.525, 0.889, -9.79], [-3.084, 8.895, -9.757], [3.084, 3.543, -9.758], [-6.161, 8.872, -9.789], [-1.551, 6.233, -9.732], [1.544, 6.201, -9.732], [-4.624, 11.543, -9.743], [-0.008, 3.56, -7.871], [-4.614, 6.208, -7.871], [1.529, 0.886, -7.877], [-3.078, 8.888, -7.868], [3.081, 3.55, -7.868], [-6.16, 8.877, -7.877], [1.538, 6.21, -7.854], [-1.545, 6.222, -7.854], [-4.616, 11.546, -7.862], [1.535, 2.665, -7.26], [-4.618, 7.991, -7.26], [-6.159, 10.656, -7.258], [-1.542, 7.999, -7.243], [-0.005, 5.329, -7.239], [-1.536, 2.66, -7.244], [-3.079, 5.325, -7.239], [-9.231, 10.656, -7.245], [-3.079, 10.659, -7.244], [-6.156, 10.657, -5.354], [-4.616, 7.993, -5.353], [-3.077, 10.659, -5.349], [-3.079, 5.329, -5.346], [-1.539, 7.996, -5.348], [-1.536, 2.663, -5.348], [-0.002, 5.328, -5.346], [-0.0, 0.0, -5.349], [1.537, 2.664, -5.354], [1.538, 0.888, -4.725], [-6.154, 8.882, -4.725], [-4.617, 11.546, -4.725], [-4.616, 6.219, -4.722], [-3.078, 8.882, -4.724], [1.539, 6.216, -4.722], [-1.539, 6.218, -4.722], [3.076, 3.552, -4.724], [0.0, 3.552, -4.722], [1.538, 0.888, -2.831], [-6.153, 8.882, -2.831], [-4.615, 11.546, -2.831], [-4.615, 6.217, -2.831], [-3.077, 8.882, -2.831], [1.538, 6.217, -2.831], [-1.538, 6.217, -2.831], [3.077, 3.553, -2.831], [0.0, 3.553, -2.831], [0.0, 1.776, -2.204], [-7.692, 9.77, -2.204], [-6.153, 12.434, -2.204], [-1.538, 9.77, -2.204], [-4.615, 9.77, -2.204], [0.0, 7.105, -2.204], [-3.077, 7.105, -2.204], [1.538, 4.441, -2.204], [-1.538, 4.441, -2.204], [0.0, 1.776, -0.317], [-7.692, 9.77, -0.317], [-6.153, 12.434, -0.317], [-1.538, 9.77, -0.317], [-4.615, 9.77, -0.317], [0.0, 7.105, -0.317], [-3.077, 7.105, -0.317], [1.538, 4.441, -0.317], [-1.538, 4.441, -0.317], [-6.153, 10.658, 0.307], [-4.615, 7.993, 0.307], [-3.077, 10.658, 0.307], [-3.077, 5.329, 0.307], [-1.538, 7.993, 0.307], [-1.538, 2.664, 0.307], [0.0, 5.329, 0.307], [0.0, 0.0, 0.307], [1.538, 2.664, 0.307], [-6.153, 10.658, 2.2], [-4.615, 7.993, 2.2], [-3.077, 10.658, 2.2], [-3.077, 5.329, 2.2], [-1.538, 7.993, 2.2], [-1.538, 2.664, 2.2], [0.0, 5.329, 2.2], [0.0, 0.0, 2.2], [1.538, 2.664, 2.2], [0.0, 1.776, 2.831], [-7.692, 9.77, 2.831], [-6.153, 12.434, 2.831], [-1.538, 9.77, 2.831], [-4.615, 9.77, 2.831], [0.0, 7.105, 2.831], [-3.077, 7.105, 2.831], [1.538, 4.441, 2.831], [-1.538, 4.441, 2.831], [-0.001, 1.775, 4.723], [-7.691, 9.769, 4.721], [-6.154, 12.434, 4.723], [-1.538, 9.769, 4.72], [-4.614, 9.769, 4.721], [0.001, 7.104, 4.724], [-3.076, 7.103, 4.721], [1.538, 4.439, 4.726], [-1.539, 4.439, 4.724], [1.537, 0.888, 5.346], [-6.153, 8.881, 5.343], [-4.614, 11.545, 5.344], [-4.615, 6.217, 5.346], [-3.075, 8.878, 5.344], [1.539, 6.215, 5.353], [-1.538, 6.215, 5.347], [3.077, 3.552, 5.353], [-0.003, 3.549, 5.351], [-6.154, 8.883, 7.231], [-3.073, 8.879, 7.233], [-4.614, 11.54, 7.234], [-4.615, 6.219, 7.237], [1.539, 0.886, 7.237], [-1.537, 6.213, 7.238], [-0.003, 3.549, 7.245], [-3.078, 3.55, 7.248], [3.079, 3.549, 7.248], [-3.073, 10.652, 7.853], [-6.156, 10.658, 7.855], [-4.616, 8.0, 7.855], [-1.533, 7.989, 7.857], [-3.08, 5.332, 7.865], [-9.224, 10.647, 7.864], [-0.002, 5.322, 7.864], [1.538, 2.664, 7.864], [-1.54, 2.66, 7.882], [-3.067, 10.641, 9.748], [-6.159, 10.659, 9.752], [-4.617, 8.011, 9.754], [-1.528, 7.986, 9.757], [-3.082, 5.349, 9.764], [-9.212, 10.637, 9.764], [-0.008, 5.321, 9.763], [1.536, 2.66, 9.764], [-1.532, 2.659, 9.794], [-6.171, 8.889, 10.365], [-3.058, 8.867, 10.366], [-4.613, 11.51, 10.37], [-4.619, 6.247, 10.375], [-1.538, 6.21, 10.382], [1.542, 0.893, 10.378], [1.519, 6.223, 10.363], [3.099, 3.533, 10.374], [0.006, 3.552, 10.397], [-3.078, 3.843, 12.287], [3.119, 3.167, 12.298], [-4.362, 11.205, 12.318], [-4.912, 6.525, 12.319], [-6.276, 9.171, 12.335], [-2.995, 8.573, 12.338], [1.376, 0.975, 12.363], [-1.393, 6.121, 12.368], [0.01, 3.56, 12.383], [-4.634, 8.876, 14.384], [-8.319, 9.98, 14.403], [-0.968, 7.784, 14.417], [-2.331, 10.213, 14.407], [-3.257, 6.456, 14.436], [-6.019, 11.296, 14.432], [-0.566, 1.669, 14.499], [0.536, 5.447, 14.503], [-1.75, 4.152, 14.449], [1.725, 2.959, 14.452], [-1.376, 5.971, 16.577], [2.293, 4.884, 16.592], [-4.153, 10.754, 16.545], [-5.12, 7.006, 16.547], [1.338, 1.132, 16.575], [-3.68, 4.643, 16.573], [-0.014, 3.553, 16.599], [-6.463, 9.423, 16.548], [-2.809, 8.337, 16.551], [3.642, 2.459, 16.57], [-2.327, 10.214, 18.681], [-3.253, 6.487, 18.687], [-0.491, 1.677, 18.696], [-6.014, 11.271, 18.689], [0.458, 5.428, 18.692], [-0.948, 7.819, 18.689], [-1.849, 4.098, 18.703], [-8.322, 9.941, 18.693], [-4.633, 8.88, 18.683], [1.817, 3.005, 18.705], [-2.8, 8.341, 20.814], [-3.705, 4.622, 20.816], [3.661, 2.473, 20.822], [-6.466, 9.419, 20.825], [-0.01, 3.556, 20.816], [-5.11, 7.012, 20.818], [-1.392, 5.956, 20.812], [1.354, 1.142, 20.82], [-4.158, 10.748, 20.824], [2.294, 4.886, 20.817]]}}, {"contact_face": "(001)", "contact_strains_percent": [-1.5, -5.2], "area_angstrom2": 41.0, "formula": "C45Al34Si46Ti12", "electron_barrier_eV": 2.13, "hole_barrier_eV": 0.78, "interface_energy_J_per_m2": 1.65, "rough_electron_barrier_at_the_opposite_face_eV": 0.51, "k_mesh": [6, 4, 1], "largest_force_eV_per_angstrom": 0.049, "relaxation_settled": true, "thickest_mixed_layer_angstrom": 0.4, "contact_atoms": 46, "contact_atoms_over_3.6_angstrom_from_the_semiconductors": 32, "structure_from_the_learned_potential": {"lattice_angstrom": [[4.615, 2.664, 0.0], [-6.153, 5.329, 0.0], [-2.93, 2.13, 39.985]], "species": ["Al", "Al", "Al", "Al", "Al", "Al", "Si", "Al", "Al", "Ti", "Ti", "Ti", "Si", "Si", "Si", "Si", "Si", "C", "C", "C", "C", "C", "Si", "Si", "Si", "Si", "Si", "C", "C", "C", "C", "C", "Si", "Si", "Si", "Si", "Si", "C", "C", "C", "C", "C", "Si", "Si", "Si", "Si", "Si", "C", "C", "C", "C", "C", "Si", "Si", "Si", "Si", "Si", "C", "C", "C", "C", "C", "Si", "Si", "Si", "Si", "Si", "C", "C", "C", "C", "C", "Si", "Si", "Si", "Si", "Si", "C", "C", "C", "C", "C", "Si", "Si", "Si", "Si", "Si", "C", "C", "C", "C", "C", "Si", "Si", "Si", "Si", "Si", "C", "C", "C", "C", "C", "Al", "Al", "Al", "Al", "Al", "Ti", "Al", "Al", "Al", "Ti", "Ti", "Al", "Al", "Al", "Al", "Al", "Al", "Al", "Al", "Al", "Ti", "Ti", "Ti", "Al", "Al", "Al", "Al", "Al", "Al", "Al", "Al", "Al", "Ti", "Ti", "Ti"], "cartesian_positions_angstrom": [[2.684, 1.844, -14.734], [1.4, 4.065, -14.734], [0.359, 0.498, -14.73], [-0.928, 2.726, -14.73], [-2.157, 4.974, -14.716], [0.151, 6.303, -14.716], [0.78, 2.227, -12.806], [-1.609, 6.698, -12.635], [-2.698, 3.25, -12.64], [-0.298, 4.376, -12.507], [-4.05, 5.548, -12.506], [3.11, 3.572, -12.452], [0.034, 1.798, -10.447], [-3.046, 7.08, -10.399], [1.53, 4.483, -10.402], [-4.627, 4.335, -10.342], [-1.637, 4.487, -10.341], [3.084, 3.56, -9.866], [-4.604, 6.19, -9.838], [-0.021, 3.58, -9.839], [-1.56, 6.224, -9.665], [-3.084, 3.534, -9.666], [3.084, 3.559, -7.915], [-4.608, 6.204, -7.898], [-0.01, 3.568, -7.898], [-1.544, 6.219, -7.812], [-3.079, 3.549, -7.813], [1.541, 2.668, -7.31], [-1.525, 2.657, -7.262], [-0.001, 0.018, -7.261], [-3.087, 5.332, -7.225], [-0.003, 5.321, -7.225], [-3.082, 5.333, -5.336], [-1.53, 2.66, -5.353], [0.0, 5.323, -5.335], [0.0, 0.01, -5.353], [1.541, 2.667, -5.372], [1.535, 0.896, -4.725], [-3.071, 3.551, -4.723], [-1.538, 6.222, -4.723], [3.074, 3.551, -4.73], [0.005, 3.547, -4.725], [1.538, 0.888, -2.831], [-3.077, 3.553, -2.831], [-1.538, 6.217, -2.831], [3.077, 3.553, -2.831], [0.0, 3.553, -2.831], [0.0, 1.776, -2.204], [-4.615, 4.441, -2.204], [-3.077, 7.105, -2.204], [1.538, 4.441, -2.204], [-1.538, 4.441, -2.204], [0.0, 1.776, -0.317], [-4.615, 4.441, -0.317], [-3.077, 7.105, -0.317], [1.538, 4.441, -0.317], [-1.538, 4.441, -0.317], [-3.077, 5.329, 0.307], [-1.538, 2.664, 0.307], [0.0, 5.329, 0.307], [0.0, 0.0, 0.307], [1.538, 2.664, 0.307], [-3.077, 5.329, 2.2], [-1.538, 2.664, 2.2], [0.0, 5.329, 2.2], [0.0, 0.0, 2.2], [1.538, 2.664, 2.2], [0.0, 1.776, 2.831], [-4.615, 4.441, 2.831], [-3.077, 7.105, 2.831], [1.538, 4.441, 2.831], [-1.538, 4.441, 2.831], [0.001, 1.774, 4.723], [-4.616, 4.438, 4.726], [-3.077, 7.102, 4.723], [1.538, 4.44, 4.724], [-1.539, 4.439, 4.724], [1.539, 0.885, 5.35], [-3.077, 3.552, 5.349], [-1.54, 6.214, 5.349], [3.077, 3.55, 5.344], [-0.0, 3.551, 5.344], [-0.001, 3.55, 7.24], [3.077, 3.548, 7.24], [-1.542, 6.211, 7.248], [-3.078, 3.551, 7.248], [-4.612, 6.212, 7.249], [-1.538, 2.658, 7.854], [1.537, 2.664, 7.856], [-0.002, 5.326, 7.856], [-6.152, 5.324, 7.858], [-3.078, 5.324, 7.882], [-1.529, 2.65, 9.762], [1.537, 2.672, 9.763], [-0.003, 5.327, 9.764], [-6.149, 5.322, 9.763], [-3.079, 5.324, 9.808], [-0.008, 3.554, 10.36], [3.086, 3.539, 10.361], [-3.074, 3.528, 10.374], [1.533, 0.902, 10.376], [-1.535, 6.214, 10.378], [-2.845, 3.306, 12.339], [1.272, 1.128, 12.339], [3.145, 3.275, 12.359], [-0.08, 3.784, 12.362], [-1.524, 6.206, 12.393], [1.54, 3.525, 14.441], [-0.77, 2.192, 14.464], [-3.392, 6.573, 14.504], [0.327, 5.811, 14.521], [-1.935, 4.465, 14.487], [-5.74, 5.258, 14.487], [-2.501, 2.67, 16.623], [0.974, 1.723, 16.622], [-1.53, 6.195, 16.645], [-0.195, 4.0, 16.624], [3.282, 3.055, 16.621], [-3.836, 4.864, 16.642], [-2.027, 4.425, 18.79], [1.544, 3.528, 18.784], [-5.652, 5.296, 18.79], [-3.343, 6.628, 18.791], [0.282, 5.759, 18.792], [-0.762, 2.197, 18.788], [-3.84, 4.862, 20.947], [-0.246, 3.978, 20.948], [3.339, 3.084, 20.946], [-1.532, 6.194, 20.95], [-2.552, 2.642, 20.947], [1.03, 1.755, 20.945], [-3.322, 6.638, 23.077], [0.256, 5.745, 23.076], [-0.758, 2.2, 23.075], [1.555, 3.528, 23.12], [-5.632, 5.314, 23.121], [-2.052, 4.412, 23.129]]}, "structure_relaxed_in_r2scan": {"lattice_angstrom": [[4.615, 2.664, 0.0], [-6.153, 5.329, 0.0], [-2.909, 2.127, 40.017]], "species": ["Al", "Al", "Al", "Al", "Al", "Al", "Si", "Al", "Al", "Ti", "Ti", "Ti", "Si", "Si", "Si", "Si", "Si", "C", "C", "C", "C", "C", "Si", "Si", "Si", "Si", "Si", "C", "C", "C", "C", "C", "Si", "Si", "Si", "Si", "Si", "C", "C", "C", "C", "C", "Si", "Si", "Si", "Si", "Si", "C", "C", "C", "C", "C", "Si", "Si", "Si", "Si", "Si", "C", "C", "C", "C", "C", "Si", "Si", "Si", "Si", "Si", "C", "C", "C", "C", "C", "Si", "Si", "Si", "Si", "Si", "C", "C", "C", "C", "C", "Si", "Si", "Si", "Si", "Si", "C", "C", "C", "C", "C", "Si", "Si", "Si", "Si", "Si", "C", "C", "C", "C", "C", "Al", "Al", "Al", "Al", "Al", "Ti", "Al", "Al", "Al", "Ti", "Ti", "Al", "Al", "Al", "Al", "Al", "Al", "Al", "Al", "Al", "Ti", "Ti", "Ti", "Al", "Al", "Al", "Al", "Al", "Al", "Al", "Al", "Al", "Ti", "Ti", "Ti"], "cartesian_positions_angstrom": [[2.658, 1.84, -14.765], [1.374, 4.071, -14.768], [0.34, 0.5, -14.768], [-0.948, 2.732, -14.769], [-2.203, 4.96, -14.752], [0.105, 6.293, -14.75], [0.78, 2.246, -12.851], [-1.65, 6.682, -12.68], [-2.734, 3.256, -12.67], [-0.335, 4.377, -12.569], [-4.097, 5.54, -12.558], [3.109, 3.586, -12.447], [0.046, 1.801, -10.444], [-3.04, 7.06, -10.412], [1.518, 4.491, -10.411], [-4.636, 4.342, -10.371], [-1.625, 4.464, -10.369], [3.083, 3.553, -9.88], [-4.608, 6.191, -9.809], [-0.014, 3.564, -9.798], [-1.557, 6.205, -9.669], [-3.092, 3.538, -9.668], [3.088, 3.556, -7.916], [-4.604, 6.204, -7.89], [-0.002, 3.563, -7.886], [-1.542, 6.214, -7.821], [-3.078, 3.546, -7.821], [1.549, 2.666, -7.296], [-1.525, 2.654, -7.259], [0.001, 0.012, -7.262], [-3.083, 5.327, -7.224], [-0.002, 5.32, -7.224], [-3.081, 5.329, -5.338], [-1.53, 2.658, -5.353], [-0.0, 5.323, -5.337], [-0.0, 0.008, -5.354], [1.544, 2.666, -5.366], [1.536, 0.893, -4.728], [-3.072, 3.549, -4.725], [-1.538, 6.221, -4.725], [3.076, 3.551, -4.73], [0.005, 3.546, -4.728], [1.538, 0.888, -2.831], [-3.077, 3.553, -2.831], [-1.538, 6.217, -2.831], [3.077, 3.553, -2.831], [0.0, 3.553, -2.831], [0.0, 1.776, -2.204], [-4.615, 4.441, -2.204], [-3.077, 7.105, -2.204], [1.538, 4.441, -2.204], [-1.538, 4.441, -2.204], [0.0, 1.776, -0.317], [-4.615, 4.441, -0.317], [-3.077, 7.105, -0.317], [1.538, 4.441, -0.317], [-1.538, 4.441, -0.317], [-3.077, 5.329, 0.307], [-1.538, 2.664, 0.307], [0.0, 5.329, 0.307], [0.0, 0.0, 0.307], [1.538, 2.664, 0.307], [-3.077, 5.329, 2.2], [-1.538, 2.664, 2.2], [0.0, 5.329, 2.2], [0.0, 0.0, 2.2], [1.538, 2.664, 2.2], [0.0, 1.776, 2.831], [-4.615, 4.441, 2.831], [-3.077, 7.105, 2.831], [1.538, 4.441, 2.831], [-1.538, 4.441, 2.831], [0.001, 1.776, 4.726], [-4.616, 4.44, 4.727], [-3.077, 7.104, 4.725], [1.539, 4.441, 4.726], [-1.539, 4.44, 4.725], [1.54, 0.887, 5.346], [-3.077, 3.553, 5.346], [-1.54, 6.216, 5.345], [3.078, 3.552, 5.343], [-0.0, 3.552, 5.342], [-0.001, 3.553, 7.237], [3.078, 3.552, 7.237], [-1.54, 6.215, 7.242], [-3.077, 3.553, 7.244], [-4.612, 6.216, 7.244], [-1.537, 2.661, 7.854], [1.538, 2.668, 7.854], [-0.002, 5.329, 7.852], [-6.15, 5.328, 7.854], [-3.078, 5.327, 7.873], [-1.532, 2.655, 9.755], [1.539, 2.676, 9.756], [-0.006, 5.327, 9.752], [-6.148, 5.326, 9.755], [-3.075, 5.33, 9.79], [-0.01, 3.555, 10.361], [3.09, 3.546, 10.365], [-3.08, 3.533, 10.363], [1.539, 0.907, 10.369], [-1.533, 6.22, 10.375], [-2.848, 3.377, 12.307], [1.273, 1.085, 12.314], [3.105, 3.276, 12.334], [-0.04, 3.8, 12.334], [-1.516, 6.21, 12.361], [1.536, 3.517, 14.436], [-0.772, 2.193, 14.438], [-3.392, 6.576, 14.506], [0.332, 5.808, 14.517], [-1.927, 4.469, 14.468], [-5.748, 5.256, 14.471], [-2.499, 2.669, 16.629], [0.969, 1.72, 16.628], [-1.53, 6.194, 16.649], [-0.201, 3.997, 16.643], [3.284, 3.055, 16.641], [-3.837, 4.862, 16.648], [-2.032, 4.423, 18.798], [1.543, 3.528, 18.792], [-5.648, 5.298, 18.796], [-3.34, 6.63, 18.794], [0.274, 5.756, 18.795], [-0.764, 2.196, 18.795], [-3.84, 4.861, 20.955], [-0.248, 3.975, 20.956], [3.335, 3.082, 20.954], [-1.534, 6.194, 20.961], [-2.554, 2.644, 20.955], [1.026, 1.751, 20.955], [-3.328, 6.635, 23.072], [0.26, 5.749, 23.079], [-0.765, 2.197, 23.072], [1.545, 3.528, 23.132], [-5.637, 5.306, 23.129], [-2.047, 4.416, 23.135]]}}], "notes_on_the_results": {"notes": ["the search could add or remove atoms at the chemical potentials given, as if from a reservoir, and the interface energy includes what that gained; had the two crystals been their only source, with pure elements left over, the same cells would give 1.84 J/m², or less if those elements reacted in turn"]}, "run_times": ["structure search with the learned potential PET-MAD, 2 runs (137 to 231 atoms): 942 to 1,427 s each on 16 vCPUs (AMD EPYC).", "r²SCAN relaxation in our DFT code, 2 runs (137 to 231 atoms): 103 to 227 s each on 16 vCPUs (AMD EPYC).", "r²SCAN single point in our DFT code (231 atoms): 718 s on 16 vCPUs (AMD EPYC).", "r²SCAN single point in our DFT code (137 atoms): 87 s on 16 vCPUs (AMD EPYC)."]}